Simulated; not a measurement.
{"formula": "RbLiHfS3", "space_group": "Cmcm", "property": "point defect", "of": {"defect": "S vacancy", "site": ["S", "8f", 0, 0.3837, 0.5433]}, "method": {"name": "DD-RSH-CAM supercell at one k-point, with the atoms held where r²SCAN left them after a search in PBEsol, and corrected for its size", "program": "VASP 6.6.1, with our DFT code for the band gap and the permittivities, and pydefect 0.10.1 for the correction", "known_error": "Seven anion vacancies' levels were 0.2 eV from measured ones on average."}, "notes": ["The remaining notes are on the crystal's structure and ground state.", "The gap in r²SCAN is typically 20 to 30% too narrow, by our tests."], "caution": "Some of these results are doubtful; see the notes after them.", "values": {"stable_charges": null, "transition_levels": null}, "structure": {"cell": {"a": 3.789, "b": 14.504, "c": 9.967}, "sites": [["Rb", "4c", 0, 0.2624, 0.25], ["Li", "4c", 0, 0.5432, 0.25], ["Hf", "4a", 0, 0, 0], ["S", "4c", 0, 0.9517, 0.25], ["S", "8f", 0, 0.3837, 0.5433]], "relaxed_in": "r²SCAN", "starting_structure": "a calculated one, made by putting other elements into a structure from the Materials Project or the Crystallography Open Database and relaxing it with the learned potential PET-OMat"}, "ground_state": {"method": "r²SCAN", "program": "our DFT code", "energy_above_hull_meV_per_atom": 6, "magnetic_order": "none"}, "notes_on_the_results": {"notes": ["Charges from +2 to 0 were calculated, in a supercell of 60 atoms whose images lie 10.0 Å apart. There, at one mean-value k-point, away from Γ, VASP relaxed six defect structures with PBEsol, and then, with r²SCAN, the best at each charge that the defect held. A relaxation stops, often at its first step in the second functional, once it is predicted to gain under 4 meV more in the first or 8 meV in the second, and that gain is counted. One that runs out of steps may have up to 50 meV left. The size correction (after Kumagai and Oba) uses a static permittivity of 7 to 42 by axis. Of two sites it is on the one that is lowest at a charge of +2, by 0.62 eV in PBEsol. Its other charges were started only there, and on another site its levels may differ.", "VASP then ran DD-RSH-CAM on two of the defect's structures and on the perfect cell, with the atoms held. Those are the states that were stable in r²SCAN or might become so, and the hybrid hasn't tested any other charge. The valence-band top is the perfect cell's highest level, moved by r²SCAN's step from its k-point to the true top, and the gap of 3.1 eV is DD-RSH-CAM's by our DFT code. These values leave out spin–orbit coupling, which narrows the ground state's gap by 0.02 eV. DD-RSH-CAM's share of exact exchange falls from 100% at short range to 19% at long range, which is the inverse of the crystal's electronic permittivity, and is half way between at 0.4 Å. Where a band edge is made of d levels whose shell isn't full, DD-RSH-CAM's gap can be far too wide: by 1 to 3 eV in the monoxides from MnO to NiO (Liu et al., 2020, J. Phys.: Condens. Matter 32, 015502). In our tests it is 0.7 eV too wide in TiO₂, whose shell is empty, and in LiCoO₂, whose cobalt has no moment, it is 6.5 eV where HSE06 gives 4.2.", "Its levels in DD-RSH-CAM aren't settled, since at a charge of +1 a carrier has a wide orbital, which in so small a cell gains up to 0.3 eV too much by exchange with itself.", "Counting from the valence-band top, the study from r²SCAN's energies, in HSE06's gap of 2.5 eV, has (+2/+1) at 1.99 eV; (+1/0) not settled. That puts (+2/+1) 0.52 eV below HSE06's conduction-band bottom. That study's energy at a charge of +1 isn't plain r²SCAN's, whose self-interaction tends to spread a carrier. The trapped electron's energy is taken from its orbital, as calculated in the same structure without that carrier. Not all of that study's levels are settled.", "These further numbers aren't settled. By DD-RSH-CAM's own states, at +2 and +1, (+2/+1) lies 0.51 eV below the conduction-band bottom. The energy of so spread an electron depends on the cell. At its one k-point, the perfect crystal's lowest empty level lies 0.14 eV above the conduction-band bottom, and the electron gains up to 0.31 eV by exchange with itself.", "Another form of this crystal is 2 meV per atom lower, so this one may be unstable to a distortion that this supercell can't hold."]}, "run_times": {"this_property": ["Our DFT code, r²SCAN DFPT permittivity and Born charges with their ground state (12 atoms, 81 k-points, 375-point k-mesh for the density and further k-points of its own for the field's response): 89 s on 16 vCPUs (Intel Xeon).", "Our DFT code, RPA@r²SCAN dielectric matrix at one q-point with its ground state (12 atoms, 3 k-points, 1,142 empty bands, 150 eV screening cutoff): 27 s on 16 vCPUs (Intel Xeon).", "Our DFT code, DD-RSH-CAM single point (12 atoms, 48 k-points): 93 s on 16 vCPUs (Intel Xeon).", "Our DFT code, DD-RSH-CAM's screened stand-in single point with band energies (12 atoms, 48 k-points, bands at 3 k-points): 71 s on 16 vCPUs (AMD EPYC).", "Our DFT code, r²SCAN single point (12 atoms, 48 k-points): 9 s on 4 vCPUs (AMD EPYC).", "Our DFT code, HSE06 single point with band energies (12 atoms, 48 k-points, bands at 3 k-points): 77 s on 16 vCPUs (AMD EPYC).", "Our DFT code, r²SCAN single point with band energies (12 atoms, 80 k-points, bands at 4 k-points): 11 s on 4 vCPUs (AMD EPYC).", "Our DFT code, r²SCAN DFPT Γ-point phonons, permittivity and Born charges with their ground state (12 atoms, 81 k-points, 375-point k-mesh for the density and further k-points of its own for the field's response): 87 s on 16 vCPUs (AMD EPYC).", "pydefect, finite-size charge corrections, 10 runs: 2 to 5 s each on 4 vCPUs, summing to 28 s.", "Its runs, timed or not, include those on the perfect crystal, and the semilocal search for the defect's structures."]}}